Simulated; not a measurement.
{"formula": "SiTe", "space_group": "C2", "property": "band gap", "method": {"name": "HSE06, without phonons or spin–orbit coupling, but for the values that name the coupling", "program": "dft"}, "notes": ["HSE06's band edges were sought on its k-mesh, at points where the ground state's bands lie at or near their edges, and where its own levels pointed to a narrower gap. So a place that symmetry doesn't fix is usually taken from those bands, and is only rough.", "The change that spin–orbit coupling makes to the gap is from HSE06 made self-consistent with it.", "In our tests on 16 gaps under 4 eV, HSE06 with the coupling was 0.2 eV narrower than measured on average, and it can be 1 eV narrower in an ionic crystal.", "Coordinates of k are in the reciprocal axes of the conventional cell."], "caution": "The crystal's structure or ground state is in some doubt; see the notes after the results.", "values": {"band_gap_eV": 0.91, "gap_type": "indirect", "valence_top_at": "near k = (1, 0.11, −0.5)", "conduction_bottom_at": "near k = (0.48, 0, −0.58)", "least_direct_gap_eV": 1.21, "least_direct_gap_at": "near k = (0.52, 0, −0.56)", "band_gap_with_spin_orbit_eV": 0.85, "least_direct_gap_with_spin_orbit_eV": 1.15}, "measured": ["Measured on SiTe (amorphous): optical gap 1.24 eV (mobility edge to mobility edge transition, pump-probe reflectivity)."], "structure": {"cell": {"a": 8.525, "b": 4.097, "c": 7.482, "beta": 109.34}, "sites": [["Si", "4c", 0.1798, 0, 0.4995], ["Te", "4c", 0.0826, 0.9346, 0.7833]], "relaxed_in": "r²SCAN+rVV10", "starting_structure": "a calculated one from the Alexandria database"}, "ground_state": {"method": "r²SCAN+rVV10", "program": "dft", "energy_above_hull_meV_per_atom": 112, "band_gap_eV": 0.57, "band_gap_with_spin_orbit_eV": 0.52, "magnetic_order": "none"}, "notes_on_the_results": {"notes": ["The remaining notes are on the crystal's structure and ground state.", "Another structure of this formula, one from Alexandria in space group Cmc2_1, lies 54 meV per atom below the crystal."], "on_the_method": {"known_error": "In our tests on 27 semiconductors to which it gave under 1 eV, HSE06 missed the measured gap by 0.2 eV on average."}}, "run_times": {"this_property": ["HSE06 single point with band energies, 2 runs (4 atoms): 7 s (30 k-points, bands at 3 k-points) and 36 s (144 k-points, bands at 9 k-points) on 16 vCPUs (AMD EPYC).", "HSE06+SOC single point with band energies (4 atoms, 30 k-points, bands at 3 k-points): 35 s on 16 vCPUs (AMD EPYC).", "Together these used 21 vCPU-minutes."]}}